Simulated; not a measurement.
{"formula": "DyHoO2Te", "space_group": "P2_1/m", "property": "Bader charges", "method": {"name": "r²SCAN, with Bader's analysis of the density", "program": "our DFT code", "known_error": "In our tests on ten compounds of lanthanides with 4f in the core, our DFT code's charge on the lanthanide was 0.03 to 0.08 e higher than VASP's, and no other element's differed by more."}, "notes": ["A Bader charge is not an oxidation state: in a salt it's usually smaller, and in an alloy it also counts how the atoms share the space.", "Our own script averages the atoms' charges, and gives any maximum of the density on a bond between two like atoms of a non-metal or metalloid to those atoms.", "The values leave out spin–orbit coupling.", "The remaining notes are on the crystal's structure and ground state.", "Dy and Ho are calculated as trivalent, with their 4f electrons held in the core, so those moments and levels are left out. Their PAW files are pslibrary's, regenerated with an added f projector that was set by agreement with VASP.", "The gap in r²SCAN is usually too narrow, but the 4f levels that are left out, above all Pr's and Tb's, can really lie inside a wide gap, and make the real one narrower still.", "With spin–orbit coupling a gap in r²SCAN is usually too narrow, so it needn't be nearer the real one than the gap without.", "The ground state's values with spin–orbit coupling are our DFT code's without it, plus the changes that VASP finds in r²SCAN, since our DFT code can't add it with our PAW files that hold 4f electrons in the core."], "caution": "The crystal's structure or ground state is in some doubt; see the notes after the results.", "values": {"mean_charges_e": {"Dy": 2.08, "Ho": 2.08, "O": -1.41, "Te": -1.33}, "mean_basin_volumes_Å3": {"Dy": 15.0, "Ho": 14.7, "O": 13.6, "Te": 43.3}}, "structure": {"cell": {"a": 6.74, "b": 4.039, "c": 7.683, "beta": 106.46}, "sites": [["Dy", "2e", 0.1675, 0.25, 0.4213], ["Ho", "2e", 0.1617, 0.25, 0.9114], ["O", "2e", 0.9814, 0.25, 0.6233], ["O", "2e", 0.9928, 0.25, 0.1206], ["Te", "2e", 0.5474, 0.25, 0.2594]], "relaxed_in": "r²SCAN", "starting_structure": "a calculated one from the Alexandria database"}, "ground_state": {"method": "r²SCAN", "program": "our DFT code", "energy_above_hull_meV_per_atom": 0, "magnetic_order_without_4f_moments": "none"}, "notes_on_the_results": {"notes": ["The remaining notes are on the crystal's structure and ground state.", "The ground state's band edges weren't searched for again with spin–orbit coupling, so its gap with that may be too wide."]}, "run_times": {"this_property": ["Our DFT code, r²SCAN single point with Bader charges (10 atoms, 200 k-points): 31 s on 4 vCPUs (Intel Xeon)."]}}